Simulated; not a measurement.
{"formula": "MgTiW(PO4)3", "space_group": "Cc", "property": "refractive index and optical absorption", "method": {"name": "r²SCAN+U by independent particles, moved to HSE06's gap, without excitons, local fields, phonons or spin–orbit coupling", "program": "dft", "known_error": "We have no test on magnets, and in our tests on 54 other crystals with direct gaps over 1.2 eV, it missed the refractive index measured below the gap by 3% on average."}, "notes": ["In a magnet one shift for all transitions is crude, and those within an ion's own shell, which colour many such crystals, are missing. If p, d or f levels of W form a band edge, spin–orbit coupling mixes them, which can brighten a weak or forbidden transition, though not one that parity forbids.", "Spin–orbit coupling, which is left out, may change the gap and this spectrum.", "The onsets share the error of HSE06's gap. In our tests on 44 magnetic insulators of 3d metals, HSE06 missed the measured gap, mostly an edge of absorption, by 0.7 eV on average, and was usually too wide.", "Coordinates of k are in the reciprocal axes of the conventional cell.", "The remaining notes are on the crystal's structure and ground state.", "The gap in r²SCAN+U may be too narrow, but a U on Mo or W can also open a gap in a crystal that is really a metal.", "The magnetic orders were compared without spin–orbit coupling, which is strong on W, and can change which is lowest.", "r²SCAN+U can choose the wrong magnetic order, or give one to a crystal that really has none.", "A U can give moments to a compound with one d electron that really has none, as it does the metal SrVO₃, and VO₂, whose ions really pair.", "With a U, an order of the d orbitals can distort a crystal far more than it really does."], "caution": "Some of these results are doubtful; see the notes after them.", "values": {"refractive_index_at_long_wavelengths": 1.79, "electronic_permittivity": 3.22, "refractive_index_at_589_nm": 1.82, "refractive_index_at_589_nm_by_polarisation": {"nearly perpendicular to the ab plane": 1.78, "along b": 1.8, "at 9° from a": 1.88}, "birefringence_at_long_wavelengths": 0.051, "birefringence_at_589_nm": 0.1, "abbe_number": null, "onset_of_direct_absorption_at_1_per_μm_eV": 1.91, "onset_above_band_gap_eV": 0.17, "onset_of_direct_absorption_at_10_per_μm_eV": 4.82, "direct_absorption_at_589_nm_per_μm": 1.5, "efficiency_of_an_ideal_solar_cell_0.5_μm_thick_by_direct_absorption_percent": 12.7}, "structure": {"cell": {"a": 14.649, "b": 8.663, "c": 8.592, "beta": 124.04}, "sites": [["Mg", "4a", 0, 0.2499, 0], ["Ti", "4a", 0.1433, 0.2502, 0.8672], ["W", "4a", 0.3556, 0.248, 0.6494], ["P", "4a", 0.0991, 0.3971, 0.4637], ["P", "4a", 0.2466, 0.0476, 0.258], ["P", "4a", 0.3957, 0.3977, 0.0578], ["O", "4a", 0.0126, 0.3264, 0.2654], ["O", "4a", 0.0805, 0.4277, 0.9484], ["O", "4a", 0.0867, 0.3374, 0.6152], ["O", "4a", 0.1564, 0.1508, 0.102], ["O", "4a", 0.1942, 0.0504, 0.8323], ["O", "4a", 0.2089, 0.3483, 0.4952], ["O", "4a", 0.2837, 0.3602, 0.018], ["O", "4a", 0.3036, 0.0518, 0.6877], ["O", "4a", 0.3415, 0.151, 0.4122], ["O", "4a", 0.4067, 0.3463, 0.9003], ["O", "4a", 0.4164, 0.4233, 0.5712], ["O", "4a", 0.4821, 0.3271, 0.2505]], "relaxed_in": "r²SCAN+U (U = 1.4 eV on Ti and 3 eV on W)", "starting_structure": "a calculated one from the Alexandria database"}, "ground_state": {"method": "r²SCAN+U", "program": "dft", "energy_above_hull_meV_per_atom": 35, "magnetic_order": "ferrimagnetic", "kind_of_order_is_decided_in_this_method": false}, "notes_on_the_results": {"notes": ["Every transition is moved down by 0.15 eV, which makes the least direct gap 1.77 eV, as in HSE06. The band gap in HSE06 is 1.74 eV, and without phonons nothing is absorbed between the two.", "The transition across r²SCAN+U's least direct gap, at the zone-boundary point k = (0.5, 0.5, −0.5), is forbidden or nearly so: its Kane energy 2|p|²/m is under 0.01 eV. No transition at that point up to 3.0 eV higher has a mean Kane energy of 1 eV.", "The polarisations' onsets lie close together: their spread, from where one reaches 1 per μm to where all do, is 0.02 eV.", "Up to 9 eV, the mean ε₂, smoothed by 0.1 eV, has peaks of 0.22 at 2.0 eV, 0.39 at 2.7 eV, 1.5 at 5.2 eV and 1.9 at 5.9 eV.", "Light of 589 nm lies above the direct gap, so the index there is the real part of a complex one, which we haven't tested and which can change fast with the wavelength. The mean index doesn't rise from 656 nm to 486, where it is 1.87 and 1.86, so it has no Abbe number.", "Sunlight (AM1.5G) offers 21.3 mA/cm² above the band gap of 1.74 eV, of which a film 500 nm thick on a mirror, with no reflection at its front, absorbs 9.7. With only the radiative loss of a perfect absorber with that gap, a film's efficiency would be 12.7%.", "HSE06 can hold up moments and open a false gap in a compound of a 4d or 5d metal that is really a metal, as many ruthenates and molybdates are.", "The remaining notes are on the crystal's structure and ground state.", "The crystal's relaxation began in space group R3c with 36 atoms in the primitive cell, and didn't keep that symmetry.", "The lowest calculated mixture of competing phases rests on the fitted energy of W, with which that metal's compounds are usually off by 0.1 eV for each of its atoms, and seldom by over 0.3. Alloys and other metal-rich compounds of W are left out in r²SCAN+U, and one of them might lower the mixture.", "The magnetic order is undecided, since the lowest states are too close to rank with confidence.", "The gap depends on the order: in r²SCAN+U and on the same k-points, another state, with opposed spins and no net moment, has a gap that is 0.07 eV wider."]}, "run_times": {"this_property": ["HSE06 single point with band energies (36 atoms, 16 k-points, bands at 4 k-points, spin-polarised): 2.8 min on 16 vCPUs (AMD EPYC).", "r²SCAN+U single point with independent-particle optics (36 atoms, 128 k-points, 245 bands, k·p interpolation between the k-points, spin-polarised): 3.9 min on 16 vCPUs (AMD EPYC).", "r²SCAN+U single point with independent-particle optics (36 atoms, 128 k-points, 1 k-point for the optics, 70 empty bands, spin-polarised): 4.7 min on 16 vCPUs (AMD EPYC).", "Together these used 3.0 vCPU-hours."]}}